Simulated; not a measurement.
{"series": "The ions of BH₃₋ₙ(OEt)ₙ, in the gas", "what_changes": "the number of H ligands that OEt replaces, n", "about": "These values are gathered from the members' own records, and the series may have further members that aren't given here. A pair of members is compared in the methods that have both. The methods disagree on it if two put it in opposite orders, each by more than any stated margin, and it's otherwise too close to tell if one is within that margin. Signs are counted likewise. A percentage is null where the mean size is within the margin. Agreement between methods doesn't show that they're right.", "quantities": [{"quantity": "the vertical ionisation energy, in eV", "methods_and_checks": ["Single points in PySCF, in a triple-zeta basis with diffuse functions (quadruple zeta for CCSD(T)), on ωB97X-D3(BJ) structures, with a shared spin–orbit shift and, unless the value is vertical, zero-point energy. A member may never have been made. The check that follows covers only the members that are marked as within it. On 58 measured vertical ionisation energies of main-group molecules (all closed-shell, and mostly halides, hydrides and organics), ωB97M-V is off by a mean of 0.14 eV (1.3%), which passes the limit of 3% that was set beforehand, as do its trends."], "members": [{"member": "BH3", "note": "It's within the check.", "ωB97M-V": 13.18, "PBE0-D3(BJ)": 13.02, "r²SCAN-D4": 12.94, "B2GP-PLYP-D3(BJ)": 13.15, "CCSD(T)": 13.29}, {"member": "BH2(OEt)", "ωB97M-V": 11.14, "PBE0-D3(BJ)": 10.9, "r²SCAN-D4": 10.66, "B2GP-PLYP-D3(BJ)": 11.3, "CCSD(T)": 11.38}, {"member": "B(OEt)3", "ωB97M-V": 10.18, "PBE0-D3(BJ)": 9.76, "r²SCAN-D4": 9.37, "B2GP-PLYP-D3(BJ)": 10.15, "CCSD(T)": 10.35}], "agreement": {"margin": 0.05, "all methods": {"on_each_member's_sign": {"agree": 3, "disagree": 0}, "on_each_pair's_order": {"agree": 3, "disagree": 0}}, "PBE0-D3(BJ) against ωB97M-V": {"on_each_member's_sign": {"agree": 3, "disagree": 0}, "on_each_pair's_order": {"agree": 3, "disagree": 0}, "mean_difference": -0.273, "mean_absolute_difference_as_percent_of_the_mean_size": 2.4, "mean_absolute_difference_in_changes_between_members_as_percent_of_their_mean_size": 8.7}, "r²SCAN-D4 against ωB97M-V": {"on_each_member's_sign": {"agree": 3, "disagree": 0}, "on_each_pair's_order": {"agree": 3, "disagree": 0}, "mean_difference": -0.51, "mean_absolute_difference_as_percent_of_the_mean_size": 4.4, "mean_absolute_difference_in_changes_between_members_as_percent_of_their_mean_size": 19.0}, "B2GP-PLYP-D3(BJ) against ωB97M-V": {"on_each_member's_sign": {"agree": 3, "disagree": 0}, "on_each_pair's_order": {"agree": 3, "disagree": 0}, "mean_difference": 0.0333, "mean_absolute_difference_as_percent_of_the_mean_size": 0.6, "mean_absolute_difference_in_changes_between_members_as_percent_of_their_mean_size": 6.3}, "CCSD(T) against ωB97M-V": {"on_each_member's_sign": {"agree": 3, "disagree": 0}, "on_each_pair's_order": {"agree": 3, "disagree": 0}, "mean_difference": 0.173, "mean_absolute_difference_as_percent_of_the_mean_size": 1.5, "mean_absolute_difference_in_changes_between_members_as_percent_of_their_mean_size": 4.3}}}, {"quantity": "the adiabatic ionisation energy, in eV", "methods_and_checks": ["Single points in PySCF, in a triple-zeta basis with diffuse functions (quadruple zeta for CCSD(T)), on ωB97X-D3(BJ) structures, with a shared spin–orbit shift and, unless the value is vertical, zero-point energy. A member may never have been made. Each ion has the lowest form that any start reached. Other isomers weren't searched for, and may lie lower. The check that follows covers only the members that are marked as within it. On 34 measured adiabatic ionisation energies of main-group molecules (mostly small hydrides, halides and alkyls, and none of Ga, In, Sn or Zn), ωB97M-V is off by a mean of 0.16 eV (1.6%), which passes the limit of 3% that was set beforehand, as do its trends."], "members": [{"member": "BH3", "note": "It's within the check.", "ωB97M-V": 11.87, "PBE0-D3(BJ)": 11.75, "r²SCAN-D4": 11.71, "B2GP-PLYP-D3(BJ)": 11.86, "CCSD(T)": 11.98}, {"member": "BH2(OEt)", "ωB97M-V": 10.1, "PBE0-D3(BJ)": 9.89, "r²SCAN-D4": 9.7, "B2GP-PLYP-D3(BJ)": 10.19, "CCSD(T)": 10.33}, {"member": "B(OEt)3", "ωB97M-V": 9.64, "PBE0-D3(BJ)": 9.43, "r²SCAN-D4": 9.23, "B2GP-PLYP-D3(BJ)": 9.75, "CCSD(T)": 9.88}], "agreement": {"margin": 0.05, "all methods": {"on_each_member's_sign": {"agree": 3, "disagree": 0}, "on_each_pair's_order": {"agree": 3, "disagree": 0}}, "PBE0-D3(BJ) against ωB97M-V": {"on_each_member's_sign": {"agree": 3, "disagree": 0}, "on_each_pair's_order": {"agree": 3, "disagree": 0}, "mean_difference": -0.18, "mean_absolute_difference_as_percent_of_the_mean_size": 1.7, "mean_absolute_difference_in_changes_between_members_as_percent_of_their_mean_size": 4.0}, "r²SCAN-D4 against ωB97M-V": {"on_each_member's_sign": {"agree": 3, "disagree": 0}, "on_each_pair's_order": {"agree": 3, "disagree": 0}, "mean_difference": -0.323, "mean_absolute_difference_as_percent_of_the_mean_size": 3.1, "mean_absolute_difference_in_changes_between_members_as_percent_of_their_mean_size": 11.2}, "B2GP-PLYP-D3(BJ) against ωB97M-V": {"on_each_member's_sign": {"agree": 3, "disagree": 0}, "on_each_pair's_order": {"agree": 3, "disagree": 0}, "mean_difference": 0.0633, "mean_absolute_difference_as_percent_of_the_mean_size": 0.7, "mean_absolute_difference_in_changes_between_members_as_percent_of_their_mean_size": 5.4}, "CCSD(T) against ωB97M-V": {"on_each_member's_sign": {"agree": 3, "disagree": 0}, "on_each_pair's_order": {"agree": 3, "disagree": 0}, "mean_difference": 0.193, "mean_absolute_difference_as_percent_of_the_mean_size": 1.8, "mean_absolute_difference_in_changes_between_members_as_percent_of_their_mean_size": 5.8}}}, {"quantity": "the peak of the total cross section for ionisation by electrons, in Å²", "methods_and_checks": ["The binary-encounter-Bethe (BEB) model, on PySCF's Hartree–Fock orbitals with its threshold moved to DFT's ionisation energy, or on G₀W₀'s levels from ωB97X-D3(BJ). Both have core potentials beyond Ne. On 13 measured peak cross sections of main-group molecules (etchants, CO2 and halides of Si, Ga, Ge and Sn), BEB on Hartree–Fock's levels is off by a mean of 1.54 Å² (20.6%), and it misses the limits that were set beforehand (20% in values, 50% in their differences, and 85% of those with the right sign). On those 13, BEB on G₀W₀'s levels is off by 22.7%, and misses the limits too. On 7 more (alcohols, oxides of nitrogen and C2H2), which are too few to judge, the two are off by 12.5% and 20.6%, or 16.1% and 19.5% with a rough value for SiMe4."], "members": [{"member": "BH3", "BEB on Hartree–Fock's levels": 3.24, "BEB on G₀W₀'s levels": 3.23}, {"member": "BH2(OEt)", "BEB on Hartree–Fock's levels": 9.02, "BEB on G₀W₀'s levels": 9.82}, {"member": "B(OEt)3", "BEB on Hartree–Fock's levels": 21.7, "BEB on G₀W₀'s levels": 24.3}], "agreement": {"BEB on G₀W₀'s levels against BEB on Hartree–Fock's levels": {"on_each_member's_sign": {"agree": 3, "disagree": 0}, "on_each_pair's_order": {"agree": 3, "disagree": 0}, "mean_difference": 1.13, "mean_absolute_difference_as_percent_of_the_mean_size": 10.0, "mean_absolute_difference_in_changes_between_members_as_percent_of_their_mean_size": 14.1}}}, {"quantity": "the mean static electronic polarisability, in Å³", "methods_and_checks": ["ωB97M-V without its VV10 term, in PySCF, with all electrons in x2c-TZVPPall and diffuse functions. The polarisability is the electronic part alone, from the dipole in small static fields. The check that follows covers only the members that are marked as within it. On 16 measured polarisabilities (of hydrides, halides, three metallocenes and OsO4), ωB97M-V is off by a mean of 0.31 Å³ (3.6%), which passes the limit of 6% that was set beforehand, as do its trends."], "members": [{"member": "BH3", "ωB97M-V": 2.6}, {"member": "BH2(OEt)", "ωB97M-V": 6.87}, {"member": "B(OEt)3", "ωB97M-V": 15.1}]}]}